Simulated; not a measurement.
{"series": "Loss of SiMe3 from In(SiMe3)Z2 as a radical, in the gas", "what_changes": "the ligand Z, which stays", "about": "These values are gathered from the members' own records, and the series may have further members that aren't given here. A pair of members is compared in the methods that have both. The methods disagree on it if two put it in opposite orders, each by more than any stated margin, and it's otherwise too close to tell if one is within that margin. Signs are counted likewise. A percentage is null where the mean size is within the margin. Agreement between methods doesn't show that they're right.", "quantities": [{"quantity": "the reaction's enthalpy at 298 K, in kJ/mol", "methods_and_checks": ["Single points, in Gaussian bases, on PBE0-D3(BJ) structures, with shared vibrational and spin–orbit terms. CCSD(T) is in a triple-zeta basis, with MP2's correction to quadruple zeta. A member may never have been made. The check that follows covers only the members that are marked as within it. On 36 measured main-group bond enthalpies (nearly all to H, halogens or alkyls, and none of them to Ga or In), ωB97M-V is off by a mean of 10 kJ/mol (3.1%), and passes the marks that were set beforehand."], "members": [{"member": "InH2(SiMe3) (Z = H)", "ωB97M-V": 265.7, "PBE0-D3(BJ)": 250.6, "r²SCAN-D4": 238.0, "ωB97M(2)": 263.7, "CCSD(T)": 261.7}, {"member": "InMe2(SiMe3) (Z = Me)", "ωB97M-V": 262.0, "PBE0-D3(BJ)": 245.8, "r²SCAN-D4": 232.5, "ωB97M(2)": 259.7, "CCSD(T)": 257.9}, {"member": "In(SiMe3)3 (Z = SiMe3, trimethylsilyl)", "ωB97M-V": 259.1, "PBE0-D3(BJ)": 242.2, "r²SCAN-D4": 228.6, "ωB97M(2)": 257.0, "CCSD(T)": 253.6}, {"member": "In(SiMe3)Cl2 (Z = Cl)", "ωB97M-V": 281.7, "PBE0-D3(BJ)": 264.9, "r²SCAN-D4": 253.8, "ωB97M(2)": 279.7, "CCSD(T)": 276.2}], "agreement": {"margin": 4.0, "all methods": {"on_each_member's_sign": {"agree": 4, "disagree": 0}, "on_each_pair's_order": {"agree": 4, "disagree": 0, "too_close_to_tell": 2}}, "PBE0-D3(BJ) against ωB97M-V": {"on_each_member's_sign": {"agree": 4, "disagree": 0}, "on_each_pair's_order": {"agree": 4, "disagree": 0, "too_close_to_tell": 2}, "mean_difference": -16.3, "mean_absolute_difference_as_percent_of_the_mean_size": 6.1, "mean_absolute_difference_in_changes_between_members_as_percent_of_their_mean_size": 8.4}, "r²SCAN-D4 against ωB97M-V": {"on_each_member's_sign": {"agree": 4, "disagree": 0}, "on_each_pair's_order": {"agree": 4, "disagree": 0, "too_close_to_tell": 2}, "mean_difference": -28.9, "mean_absolute_difference_as_percent_of_the_mean_size": 10.8, "mean_absolute_difference_in_changes_between_members_as_percent_of_their_mean_size": 14.0}, "ωB97M(2) against ωB97M-V": {"on_each_member's_sign": {"agree": 4, "disagree": 0}, "on_each_pair's_order": {"agree": 4, "disagree": 0, "too_close_to_tell": 2}, "mean_difference": -2.1, "mean_absolute_difference_as_percent_of_the_mean_size": 0.8, "mean_absolute_difference_in_changes_between_members_as_percent_of_their_mean_size": 1.4}, "CCSD(T) against ωB97M-V": {"on_each_member's_sign": {"agree": 4, "disagree": 0}, "on_each_pair's_order": {"agree": 4, "disagree": 0, "too_close_to_tell": 2}, "mean_difference": -4.78, "mean_absolute_difference_as_percent_of_the_mean_size": 1.8, "mean_absolute_difference_in_changes_between_members_as_percent_of_their_mean_size": 8.3}}}, {"quantity": "the length of the bond that breaks, in Å", "methods_and_checks": ["Relaxed in PBE0-D3(BJ), in the DFT code. On 33 measured gas-phase bond lengths, PBE0-D3(BJ) is off by a mean of 0.009 Å (0.5%), and passes the marks that were set beforehand."], "members": [{"member": "InH2(SiMe3) (Z = H)", "PBE0-D3(BJ)": 2.589}, {"member": "InMe2(SiMe3) (Z = Me)", "PBE0-D3(BJ)": 2.593}, {"member": "In(SiMe3)3 (Z = SiMe3, trimethylsilyl)", "PBE0-D3(BJ)": 2.6}, {"member": "In(SiMe3)Cl2 (Z = Cl)", "PBE0-D3(BJ)": 2.579}]}]}